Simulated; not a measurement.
{"formula": "Rb3ScCr2S6", "space_group": "C2/m", "property": "band gap", "method": {"name": "HSE06, without phonons or spin–orbit coupling", "program": "dft", "known_error": "In our tests on 44 magnetic insulators of 3d metals, HSE06 missed the measured gap, mostly an edge of absorption, by 0.7 eV on average, and was usually too wide."}, "notes": ["The least direct gap is taken within one spin.", "HSE06's band edges were sought on its k-mesh, at points where the ground state's bands lie at or near their edges, and where its own levels pointed to a narrower gap. So a place that symmetry doesn't fix is usually taken from those bands, and is only rough.", "HSE06 can open a false gap in a magnetic chalcogenide, pnictide or intermetallic compound of V, Cr, Fe, Co or Ni that is really a metal, or make a real gap far too wide: in one of our tests three times the measured one.", "Excitations within a partly filled d shell can absorb light far below this gap.", "Coordinates of k are in the reciprocal axes of the conventional cell.", "The remaining notes are on the crystal's structure and ground state.", "r²SCAN can choose the wrong magnetic order, or give one to a crystal that really has none."], "caution": "The crystal's structure or ground state is in some doubt; see the notes after the results.", "values": {"band_gap_eV": 2.58, "gap_type": "indirect", "valence_top_at": "Γ", "conduction_bottom_at": "near k = (0.24, 0.92, 0.15)", "least_direct_gap_eV": 2.8, "least_direct_gap_at": "near k = (0, 0.34, 0)"}, "structure": {"cell": {"a": 6.452, "b": 11.174, "c": 7.798, "beta": 106.04}, "sites": [["Rb", "2a", 0, 0, 0], ["Rb", "4g", 0, 0.3369, 0], ["Sc", "2d", 0, 0.5, 0.5], ["Cr", "4h", 0, 0.1668, 0.5], ["S", "4i", 0.2105, 0, 0.6739], ["S", "8j", 0.2323, 0.3262, 0.6753]], "relaxed_in": "r²SCAN", "starting_structure": "a calculated one from the Alexandria database"}, "ground_state": {"method": "r²SCAN", "program": "dft", "energy_above_hull_meV_per_atom": 20, "band_gap_eV": 1.89, "magnetic_order": "ferromagnetic", "kind_of_order_is_decided_in_this_method": false}, "notes_on_the_results": {"notes": ["Both edges belong to the majority spin.", "The remaining notes are on the crystal's structure and ground state.", "The magnetic order is undecided, since the lowest states are too close to rank with confidence.", "The gap depends on the order: in r²SCAN and on the same k-points, another state, with opposed spins and no net moment, has a gap that is 0.11 eV wider."]}, "run_times": {"this_property": ["HSE06 single point with band energies (12 atoms, 30 k-points, bands at 10 k-points, spin-polarised): 37 s on 16 vCPUs (Intel Xeon)."]}}